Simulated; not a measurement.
{"fragment": "HCOO", "formula": "CHO2", "covered_by": "PhEt*, 3 in the cell, or 1.7 a nm²", "abbreviations": {"PhEt": "ethylbenzene, C8H10"}, "face": "Mo(110)", "about": "Part of a network of reactions for the thermal atomic layer deposition of Mo on itself. The slab was cut from the crystal at rev-vdW-DF2's lattice (a = 3.149 Å), and is 6.7 Å thick, with its lowest 50% of atoms held. In rev-vdW-DF2's tests of this slab with Cl, CO and an adatom, a finer k-mesh than the energies' moved an energy of adsorption by up to 0.03 eV (1.5%), a wider cell (where the site was the same) by 0.02 eV (0.8%), and more held layers by 0.02 eV (0.9%), where the percentages are of those energies' mean size. ", "method": "Plane-wave PAW DFT in our DFT code. rev-vdW-DF2 made the structures and vibrations, from starts that learned potentials proposed, and r²SCAN+rVV10, optB88-vdW and RPBE are single points on those structures. optB88-vdW is close kin to rev-vdW-DF2, so their agreement shows little. RPBE has no dispersion, so it binds large fragments too weakly, to the slab and to each other. A star marks what is adsorbed. Energies are electronic, with no zero-point energy unless they say so. PET-MAD ran with D3 dispersion. The slab is Mo100, with its lowest 50 atoms held, in a cell of 1.75 nm² by 25 Å, with a dipole correction. Its k-mesh is 2×2 shifted for structures and 3×3 for energies, which are extrapolated from a Gaussian smearing of 0.2 eV. Each energy had a search for lower electronic states. rev-vdW-DF2's also tested for a magnet, and the other methods have spin only where it found one. In a bond or a structure the slab's atoms are marked (s) and the layer's (l), and z is from the slab's highest atom under the layer alone. Atoms count as bonded within 1.22 times the sum of their covalent radii plus 0.1 Å, and hollows of different stacking aren't told apart. Wavenumbers are with the slab held still, so by the reduced mass the stretch of a bond to one of its atoms is too low, by up to about half where that atom is much the lighter. The layer is held still too, so the stretch of a heavy atom's bond to one of its light atoms can be several times too low. The layer's copies are spectators, and whatever the equation names is added to them. Every structure has that same count, which stay whole on the slab but are arranged anew, and its energy is taken against the layer alone, as its own search arranged it, which needn't be the lowest way. What is added can squeeze the spectators into the rest of a small cell, which can cost more than on a wide face at this coverage. Only a metal atom that is added, bare or in a complex, may bond to spectators, and not if one of its ligands is their like. Any other bond to one counts as another species, and so as another step. Whether such a layer would form, or last at a process's temperature, isn't tested here.", "the_layer_alone_in_rev-vdW-DF2": {"copies_by_their_bonds": {"C to 1 Mo (×3); C to 2 Mo (×2); C to 3 Mo": 3}}, "known_errors": ["Against 9 binding energies of H, O and small molecules on Ru, Rh and Ir, derived from measurements, the mean absolute error was 0.33 eV (29% of the mean size) in rev-vdW-DF2, 0.49 (43%) in r²SCAN+rVV10, 0.33 (29%) in optB88-vdW and 0.29 (25%) in RPBE. In rev-vdW-DF2, all of them were too strong. RPBE's error is mostly that of NH₃ and two alkanes, which it binds too weakly or not at all. In rev-vdW-DF2, 7 differences between them of over 0.2 eV (0.61 on average) were 25% off, and 100% had the right sign. So rev-vdW-DF2 missed our pass mark (0.2 eV and 25%, with differences under 50% off and 85% right in sign). Trends between faces are barely tested. No measured case had a halogen, a precursor or a large ligand, or was on Mo or a compound.", "That check is of clean faces. Among spectators only two values were checked, water's binding among O on Ru and CO's barrier to burning among O on Rh (with 0.44 of a layer, against the measured 0.5), and the mean absolute error was 0.18 eV (20% of the mean size) in rev-vdW-DF2, 0.33 (37%) in r²SCAN+rVV10, 0.18 (21%) in optB88-vdW and 0.27 (30%) in RPBE. These are too few for a pass.", "A lower arrangement may exist. A fragment that is no step's reactant has seldom had such a start.", "Of 161 random states and tops on covered faces, a search twice as long from another seed found one lower by over 0.1 eV for 29 (18%), by 1.12 eV at most, and only a higher one for 25. It found one for 1 of the 2 that had none.", "In 14 random cases with no spin in the narrower cells, VASP's r²SCAN+rVV10 gave the saddles' heights over their two ends within 0.008 eV of this program's on average (1.0% of their mean size), and 0.04 eV at worst."], "search": "The learned potential PET-MAD relaxed 73 starts, and then 48 changes to the lowest. Another learned potential relaxed the lowest again. DFT relaxed 4 of the proposed structures.", "reaction": "2 H2O(g) + CH4(g) → HCOO* + 3.5 H2(g)", "its_energy_eV": {"covered": {"rev-vdW-DF2": -0.26, "r²SCAN+rVV10": -0.23, "optB88-vdW": -0.38, "RPBE": 1.09, "range": "1.47 eV, 300% of their mean size (0.15 eV without RPBE)", "signs": "differ, but only by RPBE's"}, "clean": {"rev-vdW-DF2": -0.16, "r²SCAN+rVV10": -0.11, "optB88-vdW": -0.26, "RPBE": 0.98}}, "rise_from_the_clean_face_eV": {"rev-vdW-DF2": -0.1, "r²SCAN+rVV10": -0.12, "optB88-vdW": -0.12, "RPBE": 0.11, "range": "0.23 eV, 204% of their mean size (0.02 eV without RPBE)", "signs": "differ, but only by RPBE's"}, "in_rev-vdW-DF2": {"bonded": "O to 2 Mo (×2); C to 2 Mo", "bonded_on_the_clean_face": "O to 2 Mo (×2); C to 2 Mo", "bonds_to_the_slab_Å": {"O1–Mo(s)": [2.15, 2.23], "C2–Mo(s)": [2.28, 2.51], "O4–Mo(s)": [2.18, 2.2]}, "own_bonds_Å": {"O1–C2": 1.38, "C2–H3": 1.1, "C2–O4": 1.38}, "bader_charge_e": -1.37, "bader_charges_e": {"O1": -1.11, "C2": 0.8, "H3": 0.04, "O4": -1.11}, "work_function_eV": {"the_layer_alone": 3.58, "with_it": 3.56}, "wavenumbers_cm-1": "144 208 228 346 377 471 580 820 1035 1059 1285 2957", "to_the_nearest_spectators_Å": ["H3–H(l) 2.33", "O1–H(l) 2.63", "O4–H(l) 2.79"], "structure_Å": "O1 0.00 0.00 1.56; C2 1.21 -0.64 1.75; H3 1.22 -1.25 2.67; O4 2.35 0.11 1.60; Mo(s) 0.14 -1.28 -0.15; Mo(s) -0.76 1.31 -0.08; Mo(s) 2.86 -1.22 -0.05; Mo(s) 2.03 1.40 -0.15; H(l) -0.95 -2.09 2.79; H(l) -0.52 2.41 2.49; H(l) 4.89 1.16 2.09"}, "notes": ["Some of the clean face's values are from a cell of another width."], "run_times": ["a search for a fragment's layers with the learned potential PET-MAD (226 atoms): 3,383 s on 16 vCPUs (AMD EPYC).", "anneals by molecular dynamics, and relaxations with a learned potential, and not DFT (154 atoms): 136 s on one shared H100.", "relaxations with a learned potential, and not DFT, 2 runs (154 to 158 atoms): 2 to 3 s each on one shared H100.", "rev-vdW-DF2 relaxation of a slab in our DFT code, 9 runs (154 to 158 atoms): 256 to 972 s each on 16 vCPUs (AMD EPYC, Intel Xeon).", "a run of our DFT code that needed more memory, 2 runs (154 to 158 atoms): 186 to 1,110 s each on 16 vCPUs (AMD EPYC, Intel Xeon).", "rev-vdW-DF2 single point on a slab in our DFT code, with a search for lower electronic states, 2 runs (154 to 158 atoms): 254 to 259 s each on 32 vCPUs (AMD EPYC).", "a search for a fragment's poses with the learned potential PET-MAD (104 atoms): 694 s on 16 vCPUs (Intel Xeon).", "a search for a fragment's poses among spectators with the learned potential PET-MAD (158 atoms): 972 s on 16 vCPUs (AMD EPYC).", "rev-vdW-DF2 single point on a slab in our DFT code, with a search for lower electronic states, 2 runs (154 atoms): 61 to 548 s each on 16 vCPUs (AMD EPYC).", "r²SCAN+rVV10 single point on a slab in our DFT code, with a search for lower electronic states, 2 runs (154 to 158 atoms): 332 to 567 s each on 16 vCPUs (AMD EPYC).", "optB88-vdW single point on a slab in our DFT code, with a search for lower electronic states, 2 runs (154 to 158 atoms): 117 to 464 s each on 16 vCPUs (AMD EPYC, Intel Xeon).", "RPBE single point on a slab in our DFT code, with a search for lower electronic states, 2 runs (154 to 158 atoms): 88 to 143 s each on 16 vCPUs (AMD EPYC).", "rev-vdW-DF2 force constants of an adsorbate by finite differences in our DFT code (158 atoms): 1,475 s on 16 vCPUs (AMD EPYC)."]}